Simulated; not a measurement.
{"material": "La₀.₅Bi₀.₅Sc₀.₂₅Lu₀.₇₅O₃/SrZr₀.₇₅Sn₀.₂₅O₃ on SrZr₀.₇₅Sn₀.₂₅O₃(001)", "family": "junctions of perovskite oxides", "design": {"substrate": "SrZr0.75Sn0.25O3", "face": "001", "first": "La0.5Bi0.5Sc0.25Lu0.75O3", "second": "SrZr0.75Sn0.25O3"}, "junction": "La₀.₅Bi₀.₅Sc₀.₂₅Lu₀.₇₅O₃/SrZr₀.₇₅Sn₀.₂₅O₃ on SrZr₀.₇₅Sn₀.₂₅O₃(001)", "structure": "perovskite", "substrate": "SrZr₀.₇₅Sn₀.₂₅O₃", "face": "(001)", "method": {"program": "dft", "version": "0.2.0 for most permittivities and relaxations of superlattices", "settings": "PAW at 520 eV. Each layer is relaxed in r²SCAN as a strained bulk crystal. Its band edges are those of a dielectric-dependent hybrid, which is PBE0 with its share of exact exchange set once to the inverse of the layer's electronic permittivity in r²SCAN. r²SCAN adds the shifts from a finer k-mesh and from spin–orbit coupling. The potentials at the atoms of an r²SCAN superlattice line up the two layers, whose middles are held while the interfaces relax, and the barriers are the mean of its two interfaces'."}, "check_against_measurements": {"summary": "The barrier for holes was compared with five measured junctions (Schafranek et al., 2011; Treske et al., 2015; Baniecki et al., 2017; Kim et al., 2019; Hoffmann et al., 2026), which are too few for a verdict. Two of the five are photoemission values that their authors think 0.3 and 0.4 eV too small, and two more junctions were left out since laboratories disagree. Its mean error was 0.58 eV in a value, more than the measured values' mean size of 0.34 eV, and 0.43 eV in a change between two junctions, which beats predicting no change (0.73 eV) only through one of the five. Two barriers calculated as 1.1 eV were measured as 0.16 and 0.30 eV, and one calculated as −0.54 eV as 0.15 eV. HSE06, which hadn't been chosen beforehand, did better on the same five, with 0.37 eV in a value and 0.16 eV in a change. The barrier for electrons did worse than predicting no change, with a mean error of 1.2 eV on six junctions, whose values were derived from valence offsets and gaps, or from tunnelling fits that their authors call underestimates (Kim et al., 2017 and 2019; Cho et al., 2021). Alloys and the gaps are unchecked.", "properties": {"barrier for holes": {"bar": "missed, with too few cases, an error in a change of 0.43 eV, against a bar of 0.35 and 0.73 for predicting no change, and an error in a value of 0.58 eV, against a bar of 0.17", "least_change_taken_as_resolved": "0.75 eV"}}, "failed": {"barrier for electrons": "an error in a change of 0.83 eV, against a bar of 0.13 and 0.27 for predicting no change"}}, "warnings": "An alloy is one small ordered cell, the interfaces are undoped, and the atoms don't vibrate. Whether a layer could be grown, or would relax its strain, separate or take another structure, is untested. Each bulk layer keeps a centre of inversion, so a ferroelectric is calculated unpolarised. The superlattice's free planes can polarise. In five junctions with a titanate, barring their moves in the plane changed the r²SCAN line-up by up to 0.05 eV. Relaxed in the DFT code's r²SCAN, eleven alloys' lattice constants lay from 0.1% below to 0.8% above the interpolated ones, so an alloy's strains can be out by that much. Two B cations in equal amounts are in rock-salt order, whose gap may be far from a random alloy's. The layers share an AO plane at one interface and a BO₂ plane at the other, and the barriers are the mean of the two. Those planes leave no charge even where the cations' valences differ, so any electron gas is left out.", "definitions": "The barrier for electrons is the second layer's conduction edge less the first's, and that for holes is the first's valence edge less the second's. Of the four methods, the last is the result, and the only one that the check against measurements speaks of. The substrate only sets the lattice in the plane. Strain is positive under tension, against a lattice that in an alloy is interpolated linearly between calculated ones.", "barriers_from_the_first_layer_into_the_second_eV": {"r²SCAN": {"electrons": 0.256, "holes": 0.718}, "HSE06": {"electrons": 0.308, "holes": 0.932}, "dielectric-dependent hybrid": {"electrons": 0.441, "holes": 1.147}, "that hybrid with spin–orbit coupling": {"electrons": 1.11, "holes": 1.195}}, "calculated_alignment": "straddling (type I)", "layers": [{"material": "La₀.₅Bi₀.₅Sc₀.₂₅Lu₀.₇₅O₃", "is_an_ordered_model_of_an_alloy": true, "strains_along_the_cell_vectors_in_the_plane_percent": [-1.08, -1.08], "principal_strains_in_the_plane_percent": [-1.08, -1.08], "strain_along_the_growth_percent": 1.14, "mean_bonds_A": {"Sc–O": 2.128, "Lu–O": 2.205}, "mean_B_O_B_angles_degrees": {"in the plane": 141.1, "across the plane": 142.1}, "electronic_permittivity_r2scan": 5.03, "share_of_exact_exchange": 0.199, "orbitals_of_the_edges_r2scan": {"valence": {"O 2p": 0.771, "Lu 4f": 0.076, "La 4f": 0.007, "Bi 6s": 0.131}, "conduction": {"O 2s": 0.062, "O 2p": 0.159, "Sc 3d": 0.061, "Lu 5d": 0.153, "La 5d": 0.015, "La 4f": 0.031, "Bi 6s": 0.01, "Bi 6p": 0.496}}, "gap_eV": {"r²SCAN": 3.53, "HSE06": 4.314, "dielectric-dependent hybrid": 4.654, "that hybrid with spin–orbit coupling": 3.934}, "structure_before_relaxing_A": {"symbols": ["O", "O", "O", "O", "O", "O", "O", "O", "O", "O", "O", "O", "Sc", "Lu", "Lu", "Lu", "La", "Bi", "La", "Bi"], "cell": [[5.79, 0.0, 0.0], [0.0, 5.79, 0.0], [0.0, 0.0, 8.331926]], "positions": [[1.30275, 1.59225, -0.208283], [4.19775, 1.30275, 0.208283], [1.59225, 4.48725, -0.208283], [4.48725, 4.19775, 0.208283], [0.289521, 0.0, 2.082981], [2.605479, 2.895, 2.082981], [1.30275, 1.59225, 4.374246], [4.19775, 1.30275, 3.95768], [1.59225, 4.48725, 4.374246], [4.48725, 4.19775, 3.95768], [-0.289521, 0.0, 6.248944], [3.184521, 2.895, 6.248944], [0.0, 0.0, 0.0], [2.895, 2.895, 0.0], [0.0, 0.0, 4.165963], [2.895, 2.895, 4.165963], [2.895, 0.0, 2.082981], [0.0, 2.895, 2.082981], [2.895, 0.0, 6.248944], [0.0, 2.895, 6.248944]]}, "structure_after_relaxing_A": {"symbols": ["O", "O", "O", "O", "O", "O", "O", "O", "O", "O", "O", "O", "Sc", "Lu", "Lu", "Lu", "La", "Bi", "La", "Bi"], "cell": [[5.79, 0.0, 0.0], [0.0, 5.79, 0.0], [0.006957, -0.010711, 8.372147]], "positions": [[1.088155, 1.739334, 7.829421], [4.011397, 1.064366, 0.4056], [1.78556, 4.714923, 7.966547], [4.708802, 4.039954, 0.542727], [0.626928, 0.221257, 2.039192], [2.155241, 3.110705, 2.086712], [1.101789, 1.792458, 4.825218], [3.925813, 1.038377, 3.76599], [1.871144, 4.740911, 4.606157], [4.695168, 3.986831, 3.546929], [5.170029, -0.231968, 6.332956], [3.641715, 2.668584, 6.285435], [0.0, 0.0, -0.0], [2.895, 2.895, -0.0], [0.003478, -0.005356, 4.186074], [2.898478, 2.889644, 4.186074], [2.935752, -0.237311, 2.071969], [-0.070648, 2.709937, 2.032812], [2.861204, 0.226599, 6.300179], [0.077605, 3.069351, 6.339336]]}}, {"material": "SrZr₀.₇₅Sn₀.₂₅O₃", "is_an_ordered_model_of_an_alloy": true, "strains_along_the_cell_vectors_in_the_plane_percent": [0.0, 0.0], "principal_strains_in_the_plane_percent": [0.0, 0.0], "strain_along_the_growth_percent": -0.03, "mean_bonds_A": {"Zr–O": 2.094, "Sn–O": 2.07}, "mean_B_O_B_angles_degrees": {"in the plane": 157.2, "across the plane": 156.8}, "electronic_permittivity_r2scan": 4.13, "share_of_exact_exchange": 0.242, "orbitals_of_the_edges_r2scan": {"valence": {"O 2p": 0.99}, "conduction": {"O 2p": 0.02, "Zr 4d": 0.976}}, "gap_eV": {"r²SCAN": 4.505, "HSE06": 5.554, "dielectric-dependent hybrid": 6.241, "that hybrid with spin–orbit coupling": 6.239}, "structure_before_relaxing_A": {"symbols": ["O", "O", "O", "O", "O", "O", "O", "O", "O", "O", "O", "O", "Zr", "Zr", "Zr", "Sn", "Sr", "Sr", "Sr", "Sr"], "cell": [[5.79, 0.0, 0.0], [0.0, 5.79, 0.0], [0.0, 0.0, 8.188]], "positions": [[1.30275, 1.59225, -0.204707], [4.19775, 1.30275, 0.204707], [1.59225, 4.48725, -0.204707], [4.48725, 4.19775, 0.204707], [0.28949, 0.0, 2.047], [2.60551, 2.895, 2.047], [1.30275, 1.59225, 4.298707], [4.19775, 1.30275, 3.889293], [1.59225, 4.48725, 4.298707], [4.48725, 4.19775, 3.889293], [-0.28949, 0.0, 6.141], [3.18449, 2.895, 6.141], [0.0, 0.0, 0.0], [2.895, 2.895, 0.0], [0.0, 0.0, 4.094], [2.895, 2.895, 4.094], [2.895, 0.0, 2.047], [0.0, 2.895, 2.047], [2.895, 0.0, 6.141], [0.0, 2.895, 6.141]]}, "structure_after_relaxing_A": {"symbols": ["O", "O", "O", "O", "O", "O", "O", "O", "O", "O", "O", "O", "Zr", "Zr", "Zr", "Sn", "Sr", "Sr", "Sr", "Sr"], "cell": [[5.79, 0.0, 0.0], [-0.0, 5.79, 0.0], [0.003437, 0.004196, 8.185195]], "positions": [[1.225219, 1.678917, 7.882706], [4.116654, 1.221957, 0.298557], [1.676783, 4.572239, 7.886638], [4.568218, 4.115279, 0.302489], [0.410956, 0.097494, 2.049462], [2.487891, 2.982509, 2.062745], [1.293673, 1.624635, 4.401739], [4.166595, 1.291617, 3.791477], [1.626842, 4.50258, 4.393718], [4.499764, 4.169561, 3.783457], [5.382481, -0.093298, 6.135734], [3.305545, 2.811687, 6.122451], [0.0, 0.0, 0.0], [2.895, 2.895, -0.0], [0.001718, 0.002098, 4.092598], [2.896718, 2.897098, 4.092598], [2.923024, -0.157909, 2.064791], [-0.033894, 2.742134, 2.060881], [2.870413, 0.162105, 6.120404], [0.03733, 3.052062, 6.124314]]}}], "superlattice": {"thicknesses_A": {"La₀.₅Bi₀.₅Sc₀.₂₅Lu₀.₇₅O₃": 23.0, "SrZr₀.₇₅Sn₀.₂₅O₃": 26.6}, "atoms_held": [1, 3, 6, 8, 11, 14, 17, 20, 23, 26, 29, 31, 34, 36, 39, 42, 45, 48, 51, 53, 56, 59, 63, 66, 70, 73, 76, 79, 82, 85, 89, 92, 95, 98, 102, 105, 108, 111, 115, 118], "structure_before_relaxing_A": {"symbols": ["O", "O", "O", "O", "O", "O", "O", "O", "O", "O", "O", "O", "O", "O", "O", "O", "O", "O", "O", "O", "O", "O", "O", "O", "O", "O", "O", "O", "O", "O", "O", "O", "O", "Sc", "Sc", "Sc", "Lu", "Lu", "Lu", "Lu", "Lu", "Lu", "Lu", "Lu", "La", "La", "La", "Bi", "Bi", "Bi", "La", "La", "Bi", "Bi", "Bi", "O", "O", "O", "O", "O", "O", "O", "O", "O", "O", "O", "O", "O", "O", "O", "O", "O", "O", "O", "O", "O", "O", "O", "O", "O", "O", "O", "O", "O", "O", "O", "O", "O", "O", "O", "O", "O", "O", "O", "Zr", "Zr", "Zr", "Zr", "Zr", "Zr", "Zr", "Zr", "Zr", "Zr", "Sn", "Sn", "Sn", "Sr", "Sr", "Sr", "Sr", "Sr", "Sr", "Sr", "Sr", "Sr", "Sr", "Sr", "Sr", "Sr"], "cell": [[5.79, 0.0, 0.0], [0.0, 5.79, 0.0], [0.030302, -0.015818, 49.625288]], "positions": [[1.1115, 1.734227, 49.082562], [1.088155, 1.739334, 7.829421], [1.095112, 1.728623, 16.201568], [4.018354, 1.053655, 8.777747], [4.025311, 1.042944, 17.149894], [1.808905, 4.709816, 49.219688], [1.78556, 4.714923, 7.966547], [1.792517, 4.704212, 16.338694], [4.715759, 4.029243, 8.914874], [4.722716, 4.018532, 17.287021], [0.626928, 0.221257, 2.039192], [0.633885, 0.210546, 10.411339], [0.640842, 0.199835, 18.783486], [2.155241, 3.110705, 2.086712], [2.162198, 3.099994, 10.458859], [2.169155, 3.089283, 18.831006], [1.101789, 1.792458, 4.825218], [1.108746, 1.781747, 13.197365], [1.115703, 1.771036, 21.569512], [3.925813, 1.038377, 3.76599], [3.93277, 1.027666, 12.138137], [3.939727, 1.016955, 20.510284], [1.871144, 4.740911, 4.606157], [1.878101, 4.7302, 12.978304], [1.885058, 4.719489, 21.350451], [4.695168, 3.986831, 3.546929], [4.702125, 3.97612, 11.919076], [4.709082, 3.965409, 20.291223], [5.170029, 5.558032, 6.332956], [5.176986, 5.547321, 14.705103], [3.641715, 2.668584, 6.285435], [3.648672, 2.657873, 14.657582], [3.655629, 2.647162, 23.029729], [0.0, 0.0, -0.0], [0.006957, 5.779289, 8.372147], [0.013914, 5.768578, 16.744294], [2.901957, 2.884289, 8.372147], [2.908914, 2.873578, 16.744294], [0.003478, 5.784644, 4.186074], [0.010435, 5.773933, 12.558221], [0.017392, 5.763222, 20.930368], [2.898478, 2.889644, 4.186074], [2.905435, 2.878933, 12.558221], [2.912392, 2.868222, 20.930368], [2.935752, 5.552689, 2.071969], [2.942709, 5.541978, 10.444116], [2.949666, 5.531267, 18.816263], [5.719352, 2.709937, 2.032812], [5.726309, 2.699226, 10.404959], [5.733266, 2.688515, 18.777106], [2.861204, 0.226599, 6.300179], [2.868161, 0.215888, 14.672326], [0.077605, 3.069351, 6.339336], [0.084562, 3.05864, 14.711483], [0.091519, 3.047929, 23.08363], [1.241773, 1.646315, 24.767214], [1.24521, 1.650511, 32.952409], [1.248647, 1.654707, 41.137604], [4.136645, 1.193551, 25.36826], [4.140082, 1.197747, 33.553455], [4.143519, 1.201943, 41.73865], [4.116654, 1.221957, 0.298557], [1.693337, 4.539637, 24.771146], [1.696774, 4.543833, 32.956341], [1.700211, 4.548029, 41.141536], [4.588209, 4.086873, 25.372192], [4.591646, 4.091069, 33.557387], [4.595083, 4.095265, 41.742582], [4.568218, 4.115279, 0.302489], [0.430947, 0.069088, 27.119165], [0.434384, 0.073284, 35.30436], [0.437821, 0.07748, 43.489555], [2.507882, 2.954103, 27.132448], [2.511319, 2.958299, 35.317643], [2.514756, 2.962495, 43.502838], [1.313664, 1.596229, 29.471442], [1.317101, 1.600425, 37.656637], [1.320538, 1.604621, 45.841832], [4.186586, 1.263211, 28.86118], [4.190023, 1.267407, 37.046375], [4.19346, 1.271603, 45.23157], [1.646833, 4.474174, 29.463421], [1.65027, 4.47837, 37.648616], [1.653707, 4.482566, 45.833811], [4.519755, 4.141155, 28.85316], [4.523192, 4.145351, 37.038355], [4.526629, 4.149547, 45.22355], [5.399035, 5.6641, 23.020242], [5.402472, 5.668296, 31.205437], [5.405909, 5.672492, 39.390632], [5.409346, 5.676688, 47.575827], [3.325536, 2.783281, 31.192154], [3.328973, 2.787477, 39.377349], [3.33241, 2.791673, 47.562544], [0.019991, 5.761594, 25.069703], [0.023428, 5.76579, 33.254898], [0.026865, 5.769986, 41.440093], [2.914991, 2.866594, 25.069703], [2.918428, 2.87079, 33.254898], [2.921865, 2.874986, 41.440093], [2.895, 2.895, -0.0], [0.021709, 5.763692, 29.162301], [0.025146, 5.767888, 37.347496], [0.028583, 5.772084, 45.532691], [2.916709, 2.868692, 29.162301], [2.920146, 2.872888, 37.347496], [2.923583, 2.877084, 45.532691], [2.943015, 5.603685, 27.134494], [2.946452, 5.607881, 35.319689], [2.949889, 5.612077, 43.504884], [5.776097, 2.713728, 27.130584], [5.779534, 2.717924, 35.315779], [5.782971, 2.72212, 43.500974], [2.886967, 0.129503, 23.004912], [2.890404, 0.133699, 31.190107], [2.893841, 0.137895, 39.375302], [2.897278, 0.142091, 47.560497], [0.057321, 3.023656, 31.194017], [0.060758, 3.027852, 39.379212], [0.064195, 3.032048, 47.564407]]}, "structure_after_relaxing_A": {"symbols": ["O", "O", "O", "O", "O", "O", "O", "O", "O", "O", "O", "O", "O", "O", "O", "O", "O", "O", "O", "O", "O", "O", "O", "O", "O", "O", "O", "O", "O", "O", "O", "O", "O", "Sc", "Sc", "Sc", "Lu", "Lu", "Lu", "Lu", "Lu", "Lu", "Lu", "Lu", "La", "La", "La", "Bi", "Bi", "Bi", "La", "La", "Bi", "Bi", "Bi", "O", "O", "O", "O", "O", "O", "O", "O", "O", "O", "O", "O", "O", "O", "O", "O", "O", "O", "O", "O", "O", "O", "O", "O", "O", "O", "O", "O", "O", "O", "O", "O", "O", "O", "O", "O", "O", "O", "O", "Zr", "Zr", "Zr", "Zr", "Zr", "Zr", "Zr", "Zr", "Zr", "Zr", "Sn", "Sn", "Sn", "Sr", "Sr", "Sr", "Sr", "Sr", "Sr", "Sr", "Sr", "Sr", "Sr", "Sr", "Sr", "Sr"], "cell": [[5.79, 0.0, 0.0], [0.0, 5.79, 0.0], [0.030302, -0.015818, 49.625288]], "positions": [[1.229614, 1.719294, 49.288241], [1.088155, 1.739334, 7.829421], [1.09412, 1.722891, 16.204109], [4.018354, 1.053655, 8.777747], [4.001954, 1.020518, 17.124597], [1.804419, 4.632346, 49.352916], [1.78556, 4.714923, 7.966547], [1.790157, 4.699199, 16.333897], [4.715759, 4.029243, 8.914874], [4.731491, 4.001354, 17.278188], [0.609937, 0.229874, 2.060208], [0.633885, 0.210546, 10.411339], [0.616439, 0.166228, 18.78251], [2.232312, 3.083051, 2.03843], [2.162198, 3.099994, 10.458859], [2.153863, 3.11216, 18.828265], [1.11767, 1.78379, 4.829218], [1.108746, 1.781747, 13.197365], [1.050235, 1.750827, 21.479405], [3.953418, 1.055043, 3.727182], [3.93277, 1.027666, 12.138137], [3.810624, 0.941122, 20.551607], [1.898912, 4.756285, 4.557835], [1.878101, 4.7302, 12.978304], [1.564539, 4.470089, 21.540433], [4.69119, 3.988724, 3.508155], [4.702125, 3.97612, 11.919076], [4.622103, 3.971964, 20.267322], [5.168301, 5.562231, 6.330658], [5.176986, 5.547321, 14.705103], [3.643758, 2.661779, 6.276111], [3.648672, 2.657873, 14.657582], [3.525522, 2.758858, 23.074628], [0.057245, 0.018697, 0.013494], [0.006957, 5.779289, 8.372147], [0.009115, 5.76838, 16.739419], [2.901957, 2.884289, 8.372147], [2.907147, 2.867838, 16.741187], [0.00192, 5.772346, 4.180377], [0.010435, 5.773933, 12.558221], [-0.053001, 5.786689, 20.918616], [2.908943, 2.890356, 4.160851], [2.905435, 2.878933, 12.558221], [2.892981, 2.836689, 20.971056], [2.932694, 5.566984, 2.054878], [2.942709, 5.541978, 10.444116], [2.936036, 5.525282, 18.772199], [5.695697, 2.696534, 1.950021], [5.726309, 2.699226, 10.404959], [5.74449, 2.722902, 18.803593], [2.85735, 0.223869, 6.290501], [2.868161, 0.215888, 14.672326], [0.078405, 3.049319, 6.330111], [0.084562, 3.05864, 14.711483], [0.221154, 3.168429, 22.9805], [1.24283, 1.659785, 24.658772], [1.24521, 1.650511, 32.952409], [1.245433, 1.659637, 41.144553], [4.137802, 1.226744, 25.467176], [4.140082, 1.197747, 33.553455], [4.13873, 1.203274, 41.741606], [4.094209, 1.237617, 0.435467], [1.625554, 4.496224, 24.728766], [1.696774, 4.543833, 32.956341], [1.701759, 4.553862, 41.151307], [4.516688, 4.167968, 25.535526], [4.591646, 4.091069, 33.557387], [4.595357, 4.095525, 41.745924], [4.61715, 4.076245, 0.468774], [0.461723, 0.106726, 27.115447], [0.434384, 0.073284, 35.30436], [0.424354, 0.085005, 43.505458], [2.4782, 2.944805, 27.146066], [2.511319, 2.958299, 35.317643], [2.515536, 2.965567, 43.507765], [1.318965, 1.597471, 29.493095], [1.317101, 1.600425, 37.656637], [1.318486, 1.62148, 45.858782], [4.19586, 1.273861, 28.875994], [4.190023, 1.267407, 37.046375], [4.18439, 1.278839, 45.257734], [1.647788, 4.47868, 29.463932], [1.65027, 4.47837, 37.648616], [1.65697, 4.492803, 45.841956], [4.517608, 4.152138, 28.86242], [4.523192, 4.145351, 37.038355], [4.52566, 4.154678, 45.235853], [5.231459, 5.533097, 23.077046], [5.407214, 5.67015, 31.206461], [5.405909, 5.672492, 39.390632], [5.404085, 5.655198, 47.60743], [3.326572, 2.789612, 31.195443], [3.328973, 2.787477, 39.377349], [3.343102, 2.811413, 47.578126], [-0.03662, 5.788721, 25.060706], [0.023428, 5.76579, 33.254898], [0.025324, 5.773026, 41.451181], [2.970019, 2.890714, 25.087188], [2.918428, 2.87079, 33.254898], [2.921635, 2.878, 41.439834], [2.834854, 2.892945, -0.033005], [0.028606, 5.771256, 29.160407], [0.025146, 5.767888, 37.347496], [0.020772, 5.785856, 45.574555], [2.915375, 2.870868, 29.168249], [2.920146, 2.872888, 37.347496], [2.920252, 2.888671, 45.532713], [2.944826, 5.604981, 27.184533], [2.946452, 5.607881, 35.319689], [2.944007, 5.620071, 43.510505], [5.779517, 2.726726, 27.162761], [5.779534, 2.717924, 35.315779], [5.781554, 2.728144, 43.506686], [2.817425, 0.190508, 23.02381], [2.893967, 0.134676, 31.196043], [2.893841, 0.137895, 39.375302], [2.904575, 0.15158, 47.545222], [0.056346, 3.027514, 31.19953], [0.060758, 3.027852, 39.379212], [0.053768, 3.070788, 47.553485]]}}, "run_times": ["r²SCAN relaxation of a strained layer in the DFT code, 4 runs (20 atoms): 40 to 264 s each on 16 vCPUs (AMD EPYC, Intel Xeon).", "r²SCAN bands and permittivity of a strained layer in the DFT code, 2 runs (20 atoms): 148 to 198 s each on 16 vCPUs (AMD EPYC).", "r²SCAN, HSE06, dielectric-dependent hybrid and spin–orbit levels of a strained layer in the DFT code, 2 runs (20 atoms): 163 to 247 s each on 16 vCPUs (AMD EPYC).", "r²SCAN relaxation of the superlattice (120 atoms): 306 s on 16 vCPUs (AMD EPYC)."]}